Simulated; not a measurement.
{"formula": "Ge3(PO4)F3", "space_group": "R3", "property": "infrared spectrum", "method": {"name": "r²SCAN, from the harmonic vibrations at Γ and the Born charges", "program": "dft", "known_error": "In our tests of r²SCAN on 200 measured infrared and Raman lines of 41 crystals, half of the frequencies were within 1.6% and nine in ten within 7%, soft ones worst, but no intensity was compared with a measurement."}, "notes": ["By symmetry, the optical modes are 10A + 10E, seen in both Raman and infrared spectra.", "Only a few kinds of bond are examined in naming a mode's motion, so it may also stretch others.", "An imaginary frequency means that in r²SCAN the crystal would distort along that vibration.", "The lines are at their harmonic, transverse frequencies, and a negative one is imaginary. Stability away from Γ wasn't calculated. Intensities are areas, averaged over directions and for a mole of the formula as it's written. A relative one has the largest as 100. Brackets give the direction of the field that is absorbed. Only the main shares of the kinetic energy are given.", "The remaining notes are on the crystal's structure and ground state.", "The gap in r²SCAN is typically 20 to 30% too narrow, by our tests."], "caution": "Some of these results are doubtful; see the notes after them.", "structure": {"cell": {"a": 11.607, "c": 4.557}, "sites": [["Ge", "9b", 0.1005, 0.5391, 0], ["P", "3a", 0, 0, 0.8659], ["O", "3a", 0, 0, 0.529], ["O", "9b", 0.0938, 0.9507, 0.9725], ["F", "9b", 0.1299, 0.3965, 0.0701]], "relaxed_in": "r²SCAN", "starting_structure": "a calculated one from the Open Quantum Materials Database"}, "values": {"infrared_active_lines": 20, "strongest_line_cm-1": null, "as_calculated_for_the_unstable_structure": {"strongest_line_cm-1": 1033, "its_intensity_km_per_mol": 1945, "total_intensity_km_per_mol": 7733, "highest_polar_longitudinal_frequency_cm-1": 1094, "lines": [{"frequency_cm-1": -50, "symmetry": "E (⊥ c)", "relative_intensity": 35, "raman_active": true, "kinetic_energy": "Ge 66%, O 24%"}, {"frequency_cm-1": 64, "symmetry": "A (∥ c)", "relative_intensity": 1, "raman_active": true, "kinetic_energy": "O 74%, F 16%", "motion": "turns PO₄ groups"}, {"frequency_cm-1": 91, "symmetry": "E (⊥ c)", "relative_intensity": 3, "raman_active": true, "kinetic_energy": "F 61%, Ge 26%"}, {"frequency_cm-1": 106, "symmetry": "A (∥ c)", "relative_intensity": 10, "raman_active": true, "kinetic_energy": "Ge 79%, F 17%"}, {"frequency_cm-1": 117, "symmetry": "A (∥ c)", "relative_intensity": 2, "raman_active": true, "kinetic_energy": "Ge 58%, F 36%"}, {"frequency_cm-1": 137, "symmetry": "E (⊥ c)", "relative_intensity": 11, "raman_active": true, "kinetic_energy": "Ge 59%, F 20%, O 19%"}, {"frequency_cm-1": 184, "symmetry": "E (⊥ c)", "relative_intensity": 10, "raman_active": true, "kinetic_energy": "F 62%, O 23%"}, {"frequency_cm-1": 232, "symmetry": "A (∥ c)", "relative_intensity": 5, "raman_active": true, "kinetic_energy": "F 91%"}, {"frequency_cm-1": 245, "symmetry": "A (∥ c)", "relative_intensity": 2, "raman_active": true, "kinetic_energy": "F 51%, O 29%, Ge 16%"}, {"frequency_cm-1": 248, "symmetry": "E (⊥ c)", "relative_intensity": 7, "raman_active": true, "kinetic_energy": "F 51%, Ge 25%, O 18%"}, {"frequency_cm-1": 292, "symmetry": "E (⊥ c)", "relative_intensity": 14, "raman_active": true, "kinetic_energy": "O 61%, Ge 29%"}, {"frequency_cm-1": 339, "symmetry": "A (∥ c)", "relative_intensity": 33, "raman_active": true, "kinetic_energy": "Ge 39%, O 35%"}, {"frequency_cm-1": 400, "symmetry": "A (∥ c)", "relative_intensity": 0, "raman_active": true, "kinetic_energy": "F 59%, Ge 30%", "motion": "stretches Ge–F"}, {"frequency_cm-1": 403, "symmetry": "E (⊥ c)", "relative_intensity": 9, "raman_active": true, "kinetic_energy": "O 83%", "motion": "bends PO₄ groups"}, {"frequency_cm-1": 466, "symmetry": "E (⊥ c)", "relative_intensity": 49, "raman_active": true, "kinetic_energy": "F 62%, O 19%, Ge 18%", "motion": "stretches Ge–F"}, {"frequency_cm-1": 541, "symmetry": "A (∥ c)", "relative_intensity": 13, "raman_active": true, "kinetic_energy": "O 74%, P 25%", "motion": "bends PO₄ groups"}, {"frequency_cm-1": 597, "symmetry": "E (⊥ c)", "relative_intensity": 6, "raman_active": true, "kinetic_energy": "O 65%, P 30%", "motion": "bends PO₄ groups"}, {"frequency_cm-1": 987, "symmetry": "A (∥ c)", "relative_intensity": 0, "raman_active": true, "kinetic_energy": "O 94%", "motion": "stretches P–O"}, {"frequency_cm-1": 1009, "symmetry": "A (∥ c)", "relative_intensity": 88, "raman_active": true, "kinetic_energy": "O 63%, P 37%", "motion": "stretches P–O antisymmetrically"}, {"frequency_cm-1": 1033, "symmetry": "E (⊥ c)", "relative_intensity": 100, "raman_active": true, "kinetic_energy": "O 61%, P 38%", "motion": "stretches P–O antisymmetrically"}]}}, "ground_state": {"method": "r²SCAN", "program": "dft", "energy_above_hull_meV_per_atom": 24, "magnetic_order": "none"}, "notes_on_the_results": {"notes": ["The second strongest line, at 1009 cm⁻¹, is 88% as strong as the strongest, so a small error could make them change places. No line or strength counts as a value, since the structure is unstable.", "The Born charges, as means over directions and each element's atoms, are 2.76 for Ge, 3.92 for P, −1.98 for O and −1.44 for F. A line's dipole needn't follow from the mean Born charges, since their principal values run from 2.23 to 3.35 for Ge, from −3.46 to −0.83 for O and from −3.16 to −0.55 for F.", "The remaining notes are on the crystal's structure and ground state.", "The crystal's relaxation moved far from the starting structure."]}, "run_times": {"this_property": ["r²SCAN DFPT Γ-point phonons, permittivity and Born charges with their ground state (11 atoms, 54 k-points, further k-points of its own for the field's response): 21 s on 16 vCPUs (AMD EPYC)."]}}